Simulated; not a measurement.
{"material": "TiC on AlGaN₂(10-10)", "family": "contacts to nitride semiconductors", "design": {"semiconductor": "AlGaN2", "face": "(10-10)", "contact": "TiC"}, "name": "TiC on AlGaN₂(10-10)", "semiconductor": "AlGaN2", "semiconductor_face": "(10-10)", "contact": "TiC", "contact_structure": "rock salt", "contact_space_group": "Fm-3m", "spin": "none, so any magnetic order is left out", "terminating_element": null, "segregated_element": null, "method": "Periodic cells of alternating semiconductor and contact, each with two interfaces and its own orientation of the contact, which takes the strain. The learned potential PET-MAD chose each cell's endings and arrangement. Our DFT code then relaxed all but the semiconductor's middle in r²SCAN (PAW, 480 eV). A barrier joins r²SCAN's Fermi level to the bulk's HSE06 band edges through the electrostatic potential in that middle, with spin–orbit coupling in the valence edge. It is the named face's, and the interface energy is the mean of that face's and the opposite one's. The interface energy is against the bulk semiconductor and the strained contact, whose strain energy is the learned potential's, at the chemical potentials given, which are in the middle of any range that is left free, and against the pure element for any added atoms. That with no reservoir has each cell at the potentials that favour it least, of those that the two crystals allow with the difference between the two mixed elements held as given. A relaxation has settled once its forces are under 0.12 eV/Å and the next step promises under 0.03 eV, or once they are under 0.35 eV/Å and two steps have gained under 0.03 eV.", "check_against_measurements": {"summary": "This method failed its comparison with measurements on such contacts. Against published electron barriers of 13 contacts on GaN and AlN, it was 1.16 eV off (root mean square), though studies of n-type and p-type layers differ by more than that among themselves. Within one study, the difference between two contacts was 1.00 eV off, which is worse than the 0.42 eV of predicting none. AlGaN₂, BN, most compounds and interface energies are unchecked. That comparison came before the search was made to favour stoichiometric faces, and a rerun of most of its cases was still worse than predicting none. The calculated gaps of GaN and AlN are 3.15 and 5.61 eV, against a measured 3.43 (Liu et al., MRS Proceedings) and 6.02 (Physical Review B 82, 075208, 2010). So these values are this method's, and aren't known to be a real contact's.", "properties": {}}, "notes": ["this face is nonpolar, but the ordered crystal's two sides differ, so the barrier is one side's, and is rough, as the potential's slope in the semiconductor's middle is followed in a straight line to the face", "every interface is clean and at 0 K; the search lets the outer 3 to 4 Å of each crystal mix, which for a reactive metal can take up most or all of the contact, as that may be only 11 Å thick", "the search is short and can miss the lowest arrangement, and the barriers have no image lowering or band bending", "the k-mesh is shifted to leave out the zone's centre, so states at a band's very edge aren't sampled; a negative barrier means that the Fermi level lies in the band, and its size is rough", "VASP supplied the band edges' small steps from the k-mesh to the true extrema, and the spin–orbit shift", "the two mixed elements' chemical potentials differ as the energies of formation of AlN and GaN do, or as nearly as the contact allows", "in choosing the cells, any more or less N than a stoichiometric face has was priced at whichever end of the semiconductor's range of chemical potentials favours it least", "AlGaN₂ is an ordered crystal, which stands for the alloy with equal parts"], "caution": "Some of these results are doubtful; see the notes after them.", "electron_barrier_eV": 1.44, "hole_barrier_eV": 2.74, "hse06_band_gap_eV": 4.18, "interface_energy_J_per_m2": 0.62, "interface_energy_with_no_reservoir_J_per_m2": 2.01, "values_are": "means over the cells", "cells_without_a_result": 0, "barrier_standard_error_eV": 0.23, "barrier_standard_error_is": "from these cells' scatter", "chemical_potentials_against_the_elements_eV": {"Al": -2.6, "Ga": -0.65, "N": -0.65, "Ti": -1.04, "C": -1.04}, "cells": [{"contact_face": "(111)", "contact_strains_percent": [2.8, -3.8], "area_angstrom2": 32.1, "formula": "C19Al18Ga16N38Ti24", "electron_barrier_eV": 1.45, "hole_barrier_eV": 2.74, "interface_energy_J_per_m2": -0.13, "rough_electron_barrier_at_the_opposite_face_eV": 1.92, "k_mesh": [6, 6, 1], "largest_force_eV_per_angstrom": 0.094, "relaxation_settled": true, "thickest_mixed_layer_angstrom": 0.0, "contact_atoms": 43, "contact_atoms_over_3.6_angstrom_from_the_semiconductors": 26, "structure_from_the_learned_potential": {"lattice_angstrom": [[3.145, 5.098, 0.0], [-3.145, 5.098, 0.0], [1.573, -0.576, 38.458]], "species": ["Ti", "Ti", "Ti", "Ti", "C", "C", "C", "Ti", "Ti", "Ti", "Ti", "N", "N", "N", "N", "Al", "Al", "Ga", "Ga", "N", "N", "N", "N", "Al", "Al", "Ga", "Ga", "N", "N", "Al", "N", "Al", "N", "Ga", "N", "Ga", "N", "Al", "N", "Al", "N", "Ga", "N", "Ga", "N", "Al", "N", "Al", "N", "Ga", "N", "Ga", "N", "Al", "N", "Al", "N", "Ga", "N", "Ga", "N", "Al", "N", "Al", "N", "Ga", "N", "Ga", "N", "Al", "Al", "N", "N", "N", "N", "Ga", "Ga", "Al", "Al", "N", "N", "N", "N", "Ti", "Ti", "Ti", "Ti", "C", "C", "C", "C", "Ti", "Ti", "Ti", "Ti", "C", "C", "C", "C", "Ti", "Ti", "Ti", "Ti", "C", "C", "C", "C", "Ti", "Ti", "Ti", "Ti", "C", "C", "C", "C"], "cartesian_positions_angstrom": [[0.002, 6.296, -16.353], [-1.646, 3.689, -16.299], [1.649, 3.688, -16.302], [0.001, 1.192, -16.272], [-0.0, 9.567, -15.002], [1.598, 7.149, -14.889], [-1.598, 7.151, -14.888], [-1.685, 5.452, -13.881], [1.684, 5.45, -13.88], [0.0, 7.795, -13.719], [-0.0, 2.766, -13.44], [-0.001, 5.681, -12.96], [0.001, 0.941, -12.765], [-0.001, 8.34, -11.586], [-0.002, 3.262, -11.448], [0.0, 5.114, -11.197], [0.0, 10.2, -11.165], [-1.563, 7.661, -10.539], [1.562, 7.66, -10.539], [1.566, 5.7, -10.35], [-1.566, 5.7, -10.351], [1.58, 3.212, -8.693], [-1.582, 3.212, -8.693], [1.57, 5.105, -8.559], [-1.569, 5.105, -8.559], [-0.001, 2.551, -7.752], [-0.001, 7.646, -7.741], [-0.0, 0.586, -7.692], [-0.0, 5.68, -7.686], [0.001, 5.103, -5.88], [-0.0, 3.208, -5.926], [0.001, 0.008, -5.882], [-0.0, 8.308, -5.921], [-1.573, 2.55, -4.994], [1.573, 5.681, -4.994], [1.573, 2.55, -4.994], [-1.573, 5.681, -4.994], [1.573, 5.109, -3.178], [1.573, 3.217, -3.178], [-1.573, 5.109, -3.178], [-1.573, 3.217, -3.178], [0.0, 2.55, -2.27], [0.0, 0.584, -2.27], [0.0, 7.647, -2.27], [0.0, 5.681, -2.27], [0.0, 0.012, -0.454], [0.0, 8.314, -0.454], [0.0, 5.109, -0.454], [0.0, 3.217, -0.454], [1.573, 2.55, 0.454], [-1.573, 5.681, 0.454], [-1.573, 2.55, 0.454], [1.573, 5.681, 0.454], [-1.573, 5.109, 2.27], [-1.573, 3.217, 2.27], [1.573, 5.109, 2.27], [1.573, 3.217, 2.27], [0.0, 7.647, 3.178], [0.0, 5.681, 3.178], [0.0, 2.55, 3.178], [0.0, 0.584, 3.178], [0.0, 5.109, 4.994], [0.0, 3.217, 4.994], [0.0, 0.012, 4.994], [0.0, 8.314, 4.994], [-1.572, 2.561, 5.934], [1.572, 5.693, 5.863], [1.573, 2.561, 5.934], [-1.573, 5.693, 5.863], [-1.572, 5.118, 7.625], [1.573, 5.118, 7.625], [-1.572, 3.225, 7.826], [1.573, 3.225, 7.826], [0.0, 0.621, 8.458], [0.0, 5.718, 8.458], [0.001, 2.561, 8.788], [0.001, 7.659, 8.788], [0.001, 10.15, 10.137], [0.001, 5.052, 10.137], [0.002, 3.279, 10.756], [0.002, 8.377, 10.756], [-1.571, 5.73, 10.976], [1.574, 5.73, 10.976], [-1.574, 4.06, 12.174], [1.572, 4.06, 12.175], [-0.002, 1.589, 12.176], [-0.002, 6.685, 12.176], [0.0, 10.02, 13.361], [0.0, 4.922, 13.361], [1.573, 7.466, 13.375], [-1.572, 7.466, 13.375], [-1.573, 5.758, 14.67], [1.573, 5.758, 14.669], [-0.0, 3.216, 14.671], [0.0, 8.313, 14.671], [1.573, 4.045, 15.914], [0.001, 6.593, 15.911], [0.001, 1.496, 15.911], [-1.572, 4.046, 15.915], [1.574, 7.435, 17.174], [-0.002, 9.983, 17.176], [0.005, 4.885, 17.176], [-1.571, 7.436, 17.175], [0.001, 3.174, 18.441], [-1.571, 5.724, 18.442], [1.574, 5.724, 18.44], [0.002, 8.271, 18.441], [-0.008, 6.556, 19.672], [1.574, 4.007, 19.699], [-1.571, 4.021, 19.678], [0.011, 1.459, 19.673], [1.574, 7.391, 20.977], [-0.005, 9.951, 20.975], [0.008, 4.854, 20.974], [-1.572, 7.42, 20.998]]}, "structure_relaxed_in_r2scan": {"lattice_angstrom": [[3.145, 5.098, 0.0], [-3.145, 5.098, 0.0], [1.572, -0.76, 38.353]], "species": ["Ti", "Ti", "Ti", "Ti", "C", "C", "C", "Ti", "Ti", "Ti", "Ti", "N", "N", "N", "N", "Al", "Al", "Ga", "Ga", "N", "N", "N", "N", "Al", "Al", "Ga", "Ga", "N", "N", "Al", "N", "Al", "N", "Ga", "N", "Ga", "N", "Al", "N", "Al", "N", "Ga", "N", "Ga", "N", "Al", "N", "Al", "N", "Ga", "N", "Ga", "N", "Al", "N", "Al", "N", "Ga", "N", "Ga", "N", "Al", "N", "Al", "N", "Ga", "N", "Ga", "N", "Al", "Al", "N", "N", "N", "N", "Ga", "Ga", "Al", "Al", "N", "N", "N", "N", "Ti", "Ti", "Ti", "Ti", "C", "C", "C", "C", "Ti", "Ti", "Ti", "Ti", "C", "C", "C", "C", "Ti", "Ti", "Ti", "Ti", "C", "C", "C", "C", "Ti", "Ti", "Ti", "Ti", "C", "C", "C", "C"], "cartesian_positions_angstrom": [[0.0, 6.494, -16.349], [-1.634, 3.9, -16.345], [1.635, 3.9, -16.345], [0.001, 1.392, -16.317], [0.001, 9.782, -15.048], [1.586, 7.373, -14.857], [-1.585, 7.373, -14.857], [-1.677, 5.604, -13.921], [1.678, 5.604, -13.921], [0.0, 8.107, -13.789], [0.0, 2.978, -13.438], [0.0, 5.292, -13.035], [0.0, 1.038, -12.791], [0.0, 8.369, -11.59], [0.0, 3.237, -11.351], [0.0, 5.081, -11.199], [0.0, 10.251, -11.214], [-1.548, 7.666, -10.535], [1.548, 7.666, -10.535], [1.557, 5.709, -10.356], [-1.556, 5.709, -10.356], [1.589, 3.223, -8.673], [-1.588, 3.223, -8.673], [1.572, 5.118, -8.573], [-1.571, 5.118, -8.573], [0.0, 2.564, -7.76], [0.0, 7.656, -7.734], [0.0, 0.603, -7.69], [0.0, 5.693, -7.682], [0.0, 5.103, -5.89], [-0.0, 3.208, -5.916], [0.0, 0.012, -5.893], [0.0, 8.311, -5.904], [-1.573, 2.55, -4.994], [1.573, 5.681, -4.994], [1.573, 2.55, -4.994], [-1.573, 5.681, -4.994], [1.573, 5.109, -3.178], [1.573, 3.217, -3.178], [-1.573, 5.109, -3.178], [-1.573, 3.217, -3.178], [0.0, 2.55, -2.27], [0.0, 0.584, -2.27], [0.0, 7.647, -2.27], [0.0, 5.681, -2.27], [0.0, 0.012, -0.454], [0.0, 8.314, -0.454], [0.0, 5.109, -0.454], [0.0, 3.217, -0.454], [1.573, 2.55, 0.454], [-1.573, 5.681, 0.454], [-1.573, 2.55, 0.454], [1.573, 5.681, 0.454], [-1.573, 5.109, 2.27], [-1.573, 3.217, 2.27], [1.573, 5.109, 2.27], [1.573, 3.217, 2.27], [0.0, 7.647, 3.178], [0.0, 5.681, 3.178], [0.0, 2.55, 3.178], [0.0, 0.584, 3.178], [0.0, 5.109, 4.994], [0.0, 3.217, 4.994], [0.0, 0.012, 4.994], [0.0, 8.314, 4.994], [-1.573, 2.56, 5.943], [1.573, 5.694, 5.852], [1.573, 2.56, 5.943], [-1.573, 5.694, 5.852], [-1.573, 5.122, 7.625], [1.573, 5.122, 7.625], [-1.573, 3.228, 7.814], [1.573, 3.228, 7.814], [-0.0, 0.631, 8.438], [0.0, 5.729, 8.438], [-0.0, 2.565, 8.801], [-0.0, 7.662, 8.801], [0.0, 10.146, 10.124], [-0.001, 5.048, 10.124], [-0.001, 3.269, 10.724], [0.0, 8.366, 10.724], [-1.573, 5.72, 10.948], [1.572, 5.719, 10.949], [-1.573, 4.058, 12.158], [1.573, 4.059, 12.158], [-0.001, 1.574, 12.17], [0.001, 6.671, 12.17], [-0.001, 10.008, 13.311], [0.001, 4.911, 13.311], [1.573, 7.457, 13.322], [-1.573, 7.456, 13.322], [-1.573, 5.756, 14.635], [1.573, 5.756, 14.632], [-0.0, 3.213, 14.63], [0.0, 8.31, 14.63], [1.573, 4.048, 15.843], [-0.001, 6.596, 15.835], [0.001, 1.498, 15.835], [-1.573, 4.049, 15.838], [1.573, 7.439, 17.099], [-0.004, 9.987, 17.094], [0.004, 4.89, 17.094], [-1.573, 7.444, 17.097], [-0.001, 3.186, 18.348], [-1.573, 5.736, 18.351], [1.573, 5.738, 18.346], [0.001, 8.284, 18.348], [-0.005, 6.569, 19.551], [1.573, 4.022, 19.584], [-1.573, 4.036, 19.547], [0.006, 1.471, 19.551], [1.573, 7.411, 20.859], [-0.007, 9.98, 20.872], [0.007, 4.882, 20.872], [-1.573, 7.435, 20.888]]}}, {"contact_face": "(311)", "contact_strains_percent": [2.8, 0.4], "area_angstrom2": 64.1, "formula": "C34Al36Ga39N76Ti41", "electron_barrier_eV": 1.07, "hole_barrier_eV": 3.11, "interface_energy_J_per_m2": 1.0, "rough_electron_barrier_at_the_opposite_face_eV": 1.47, "k_mesh": [4, 4, 1], "largest_force_eV_per_angstrom": 0.102, "relaxation_settled": true, "thickest_mixed_layer_angstrom": 0.0, "contact_atoms": 75, "contact_atoms_over_3.6_angstrom_from_the_semiconductors": 46, "structure_from_the_learned_potential": {"lattice_angstrom": [[6.291, 0.0, 0.0], [0.0, 10.195, 0.0], [3.075, -0.631, 38.845]], "species": ["C", "C", "C", "C", "Ti", "Ti", "Ti", "Ti", "C", "C", "C", "C", "Ti", "Ti", "Ti", "Ti", "C", "C", "Ti", "Ti", "Ti", "Ti", "Ga", "Ga", "N", "N", "N", "N", "Ga", "Ga", "N", "N", "Al", "Al", "Al", "Al", "N", "N", "N", "N", "Ga", "Ga", "N", "N", "Ga", "Ga", "N", "N", "Al", "Al", "Al", "Al", "N", "N", "N", "N", "N", "N", "Ga", "Ga", "Ga", "Ga", "Al", "N", "Al", "N", "Al", "N", "Al", "N", "Ga", "N", "Ga", "N", "Ga", "N", "Ga", "N", "Al", "N", "Al", "N", "Al", "N", "Al", "N", "Ga", "N", "Ga", "N", "Ga", "N", "Ga", "N", "Al", "N", "Al", "N", "Al", "N", "Al", "N", "Ga", "N", "Ga", "N", "Ga", "N", "Ga", "N", "Al", "N", "Al", "N", "Al", "N", "Al", "N", "Ga", "N", "Ga", "N", "Ga", "N", "Ga", "N", "Al", "N", "Al", "N", "Al", "N", "Al", "N", "Ga", "N", "Ga", "N", "Ga", "N", "Ga", "N", "Al", "Al", "Al", "Al", "N", "N", "N", "N", "N", "N", "N", "N", "Ga", "Ga", "Ga", "Ga", "Al", "Al", "Al", "Al", "N", "N", "N", "N", "N", "N", "N", "N", "Ga", "Ga", "Ti", "Ga", "Ti", "Ti", "Ti", "Ti", "C", "C", "C", "C", "Ti", "Ti", "Ti", "Ti", "C", "C", "C", "C", "Ti", "Ti", "Ti", "Ti", "C", "C", "C", "C", "Ti", "Ti", "Ti", "Ti", "C", "C", "C", "C", "Ti", "Ti", "Ti", "Ti", "C", "C", "C", "C", "Ti", "Ti", "Ti", "Ti", "C", "C", "C", "C", "Ti", "Ti", "Ti", "Ti"], "cartesian_positions_angstrom": [[0.805, 7.714, -17.464], [5.487, 2.616, -17.465], [2.362, 2.614, -17.427], [3.929, 7.711, -17.425], [2.398, 6.262, -16.954], [3.895, 1.166, -16.954], [5.547, 6.331, -16.855], [0.747, 1.234, -16.856], [0.843, 4.954, -16.107], [5.449, 10.052, -16.106], [2.34, 10.018, -16.058], [3.951, 4.921, -16.059], [5.576, 3.572, -15.71], [0.713, 8.669, -15.705], [2.289, 3.544, -15.617], [4.001, 8.641, -15.617], [5.595, 7.335, -14.822], [0.693, 2.238, -14.819], [5.374, 0.853, -14.255], [0.922, 5.951, -14.252], [2.024, 0.722, -14.224], [4.269, 5.819, -14.223], [3.534, 2.7, -13.28], [2.753, 7.795, -13.276], [0.418, 10.186, -13.189], [5.877, 5.098, -13.183], [2.67, 5.712, -13.144], [3.623, 0.617, -13.145], [6.13, 3.124, -13.146], [0.153, 8.216, -13.143], [3.072, 8.321, -11.413], [3.217, 3.223, -11.414], [3.037, 5.103, -11.367], [3.256, 10.202, -11.368], [0.089, 10.179, -11.264], [6.204, 5.082, -11.261], [0.073, 3.189, -11.273], [6.215, 8.287, -11.272], [1.67, 0.578, -10.454], [4.621, 5.674, -10.453], [1.663, 2.524, -10.457], [4.626, 7.62, -10.456], [4.796, 0.576, -10.431], [1.496, 5.674, -10.429], [4.75, 2.527, -10.42], [1.54, 7.626, -10.419], [1.6, 3.199, -8.648], [4.69, 8.297, -8.648], [1.61, 10.2, -8.609], [4.682, 5.102, -8.609], [4.742, 10.188, -8.603], [1.55, 5.091, -8.602], [4.727, 3.21, -8.632], [1.563, 8.308, -8.631], [0.026, 0.576, -7.726], [6.265, 5.673, -7.726], [3.171, 0.579, -7.716], [3.119, 5.677, -7.715], [0.018, 2.542, -7.722], [6.272, 7.64, -7.722], [3.16, 2.542, -7.704], [3.131, 7.64, -7.704], [3.149, 0.007, -5.889], [3.143, 8.31, -5.906], [3.143, 5.105, -5.888], [3.147, 3.212, -5.906], [0.005, 0.007, -5.894], [-0.004, 8.307, -5.916], [-0.003, 5.104, -5.894], [0.003, 3.209, -5.917], [1.573, 7.647, -4.994], [1.573, 5.681, -4.994], [1.573, 2.55, -4.994], [1.573, 0.584, -4.994], [4.718, 7.647, -4.994], [4.718, 5.681, -4.994], [4.718, 2.55, -4.994], [4.718, 0.584, -4.994], [4.718, 0.012, -3.178], [4.718, 8.314, -3.178], [4.718, 5.109, -3.178], [4.718, 3.217, -3.178], [1.573, 0.012, -3.178], [1.573, 8.314, -3.178], [1.573, 5.109, -3.178], [1.573, 3.217, -3.178], [3.145, 7.647, -2.27], [3.145, 5.681, -2.27], [3.145, 2.55, -2.27], [3.145, 0.584, -2.27], [0.0, 7.647, -2.27], [0.0, 5.681, -2.27], [0.0, 2.55, -2.27], [0.0, 0.584, -2.27], [0.0, 0.012, -0.454], [0.0, 8.314, -0.454], [0.0, 5.109, -0.454], [0.0, 3.217, -0.454], [3.145, 0.012, -0.454], [3.145, 8.314, -0.454], [3.145, 5.109, -0.454], [3.145, 3.217, -0.454], [4.718, 7.647, 0.454], [4.718, 5.681, 0.454], [4.718, 2.55, 0.454], [4.718, 0.584, 0.454], [1.573, 7.647, 0.454], [1.573, 5.681, 0.454], [1.573, 2.55, 0.454], [1.573, 0.584, 0.454], [1.573, 0.012, 2.27], [1.573, 8.314, 2.27], [1.573, 5.109, 2.27], [1.573, 3.217, 2.27], [4.718, 0.012, 2.27], [4.718, 8.314, 2.27], [4.718, 5.109, 2.27], [4.718, 3.217, 2.27], [0.0, 7.647, 3.178], [0.0, 5.681, 3.178], [0.0, 2.55, 3.178], [0.0, 0.584, 3.178], [3.145, 7.647, 3.178], [3.145, 5.681, 3.178], [3.145, 2.55, 3.178], [3.145, 0.584, 3.178], [3.145, 0.012, 4.994], [3.145, 8.314, 4.994], [3.145, 5.109, 4.994], [3.145, 3.217, 4.994], [0.0, 0.012, 4.994], [0.0, 8.314, 4.994], [0.0, 5.109, 4.994], [0.0, 3.217, 4.994], [1.576, 7.65, 5.888], [1.576, 5.687, 5.908], [1.568, 2.553, 5.892], [1.569, 0.588, 5.909], [4.723, 7.651, 5.888], [4.722, 5.688, 5.907], [4.714, 2.552, 5.892], [4.714, 0.586, 5.91], [4.738, 5.101, 7.685], [1.59, 5.101, 7.688], [1.557, 10.207, 7.691], [4.704, 10.206, 7.693], [4.682, 3.213, 7.741], [1.535, 3.213, 7.742], [1.604, 8.313, 7.744], [4.751, 8.312, 7.749], [3.176, 5.679, 8.607], [0.027, 5.683, 8.608], [3.121, 0.587, 8.612], [6.267, 0.584, 8.614], [3.186, 7.637, 8.61], [0.04, 7.643, 8.628], [3.1, 2.554, 8.633], [6.245, 2.55, 8.636], [0.074, 5.092, 10.366], [3.24, 5.089, 10.367], [3.075, 10.243, 10.377], [6.218, 10.222, 10.378], [6.157, 3.205, 10.502], [3.015, 3.203, 10.502], [3.278, 8.318, 10.514], [0.142, 8.315, 10.521], [1.68, 5.688, 11.31], [4.815, 5.675, 11.329], [4.636, 0.576, 11.357], [1.488, 0.574, 11.36], [1.397, 2.538, 11.471], [4.544, 2.534, 11.473], [1.776, 7.639, 11.481], [4.914, 7.617, 11.512], [3.874, 9.773, 13.05], [5.428, 4.687, 13.057], [2.287, 4.694, 13.059], [0.722, 9.82, 13.082], [0.802, 3.36, 13.389], [3.945, 3.358, 13.395], [5.371, 8.446, 13.405], [2.204, 8.45, 13.404], [2.322, 2.046, 14.345], [3.83, 7.14, 14.349], [5.459, 2.046, 14.348], [0.681, 7.15, 14.365], [3.882, 0.62, 14.772], [5.416, 5.721, 14.784], [2.272, 5.719, 14.788], [0.734, 0.633, 14.791], [2.274, 9.432, 15.552], [3.884, 4.342, 15.568], [0.742, 4.341, 15.569], [5.41, 9.436, 15.57], [2.307, 2.926, 16.136], [5.452, 2.926, 16.135], [3.849, 8.02, 16.141], [0.701, 8.026, 16.149], [5.429, 6.627, 16.856], [2.287, 6.627, 16.846], [3.868, 1.526, 16.842], [0.725, 1.529, 16.848], [2.286, 0.141, 17.45], [5.431, 0.14, 17.452], [0.722, 5.237, 17.454], [3.869, 5.236, 17.451], [3.856, 8.947, 18.121], [0.706, 8.945, 18.118], [2.296, 3.848, 18.123], [5.45, 3.844, 18.118], [0.719, 2.456, 18.77], [3.868, 2.455, 18.762], [5.434, 7.554, 18.772], [2.285, 7.554, 18.766], [2.295, 1.073, 19.393], [5.419, 1.07, 19.402], [0.734, 6.167, 19.403], [3.858, 6.171, 19.395], [5.451, 4.771, 20.078], [2.301, 4.774, 20.082], [3.851, 9.872, 20.082], [0.701, 9.87, 20.08], [0.736, 3.372, 20.705], [3.872, 3.389, 20.664], [5.416, 8.469, 20.706], [2.282, 8.488, 20.665]]}, "structure_relaxed_in_r2scan": {"lattice_angstrom": [[6.291, 0.0, 0.0], [0.0, 10.195, 0.0], [3.063, -0.585, 38.811]], "species": ["C", "C", "C", "C", "Ti", "Ti", "Ti", "Ti", "C", "C", "C", "C", "Ti", "Ti", "Ti", "Ti", "C", "C", "Ti", "Ti", "Ti", "Ti", "Ga", "Ga", "N", "N", "N", "N", "Ga", "Ga", "N", "N", "Al", "Al", "Al", "Al", "N", "N", "N", "N", "Ga", "Ga", "N", "N", "Ga", "Ga", "N", "N", "Al", "Al", "Al", "Al", "N", "N", "N", "N", "N", "N", "Ga", "Ga", "Ga", "Ga", "Al", "N", "Al", "N", "Al", "N", "Al", "N", "Ga", "N", "Ga", "N", "Ga", "N", "Ga", "N", "Al", "N", "Al", "N", "Al", "N", "Al", "N", "Ga", "N", "Ga", "N", "Ga", "N", "Ga", "N", "Al", "N", "Al", "N", "Al", "N", "Al", "N", "Ga", "N", "Ga", "N", "Ga", "N", "Ga", "N", "Al", "N", "Al", "N", "Al", "N", "Al", "N", "Ga", "N", "Ga", "N", "Ga", "N", "Ga", "N", "Al", "N", "Al", "N", "Al", "N", "Al", "N", "Ga", "N", "Ga", "N", "Ga", "N", "Ga", "N", "Al", "Al", "Al", "Al", "N", "N", "N", "N", "N", "N", "N", "N", "Ga", "Ga", "Ga", "Ga", "Al", "Al", "Al", "Al", "N", "N", "N", "N", "N", "N", "N", "N", "Ga", "Ga", "Ti", "Ga", "Ti", "Ti", "Ti", "Ti", "C", "C", "C", "C", "Ti", "Ti", "Ti", "Ti", "C", "C", "C", "C", "Ti", "Ti", "Ti", "Ti", "C", "C", "C", "C", "Ti", "Ti", "Ti", "Ti", "C", "C", "C", "C", "Ti", "Ti", "Ti", "Ti", "C", "C", "C", "C", "Ti", "Ti", "Ti", "Ti", "C", "C", "C", "C", "Ti", "Ti", "Ti", "Ti"], "cartesian_positions_angstrom": [[0.799, 7.735, -17.45], [5.488, 2.636, -17.45], [2.355, 2.633, -17.42], [3.935, 7.731, -17.416], [2.384, 6.295, -16.926], [3.905, 1.197, -16.928], [5.541, 6.35, -16.848], [0.747, 1.253, -16.848], [0.825, 4.952, -16.108], [5.464, 10.05, -16.107], [2.349, 10.043, -16.059], [3.941, 4.942, -16.061], [5.549, 3.585, -15.674], [0.742, 8.681, -15.671], [2.293, 3.549, -15.611], [3.996, 8.646, -15.61], [5.6, 7.342, -14.818], [0.692, 2.244, -14.818], [5.396, 0.85, -14.236], [0.896, 5.947, -14.238], [2.043, 0.72, -14.217], [4.248, 5.818, -14.218], [3.565, 2.734, -13.331], [2.727, 7.83, -13.332], [0.446, 10.192, -13.164], [5.845, 5.098, -13.161], [2.647, 5.765, -13.126], [3.645, 0.67, -13.126], [6.165, 3.118, -13.146], [0.123, 8.211, -13.145], [3.074, 8.334, -11.414], [3.216, 3.236, -11.414], [3.03, 5.118, -11.383], [3.261, 10.216, -11.383], [0.096, 10.189, -11.277], [6.196, 5.093, -11.276], [0.071, 3.201, -11.255], [6.22, 8.298, -11.255], [1.678, 0.592, -10.438], [4.612, 5.69, -10.437], [1.67, 2.539, -10.471], [4.62, 7.636, -10.471], [4.802, 0.589, -10.415], [1.49, 5.686, -10.414], [4.742, 2.539, -10.441], [1.549, 7.637, -10.44], [1.602, 3.206, -8.634], [4.689, 8.304, -8.634], [1.612, 10.208, -8.624], [4.679, 5.11, -8.623], [4.743, 10.197, -8.616], [1.548, 5.099, -8.615], [4.727, 3.216, -8.622], [1.564, 8.313, -8.622], [0.028, 0.583, -7.716], [6.263, 5.681, -7.716], [3.173, 0.586, -7.706], [3.118, 5.684, -7.705], [0.018, 2.547, -7.734], [6.273, 7.645, -7.733], [3.161, 2.548, -7.712], [3.13, 7.645, -7.712], [3.149, 0.009, -5.9], [3.143, 8.31, -5.894], [3.142, 5.106, -5.899], [3.148, 3.213, -5.894], [0.004, 0.008, -5.906], [-0.003, 8.307, -5.906], [-0.004, 5.106, -5.906], [0.003, 3.21, -5.906], [1.573, 7.647, -4.994], [1.573, 5.681, -4.994], [1.573, 2.55, -4.994], [1.573, 0.584, -4.994], [4.718, 7.647, -4.994], [4.718, 5.681, -4.994], [4.718, 2.55, -4.994], [4.718, 0.584, -4.994], [4.718, 0.012, -3.178], [4.718, 8.314, -3.178], [4.718, 5.109, -3.178], [4.718, 3.217, -3.178], [1.573, 0.012, -3.178], [1.573, 8.314, -3.178], [1.573, 5.109, -3.178], [1.573, 3.217, -3.178], [3.145, 7.647, -2.27], [3.145, 5.681, -2.27], [3.145, 2.55, -2.27], [3.145, 0.584, -2.27], [0.0, 7.647, -2.27], [0.0, 5.681, -2.27], [0.0, 2.55, -2.27], [0.0, 0.584, -2.27], [0.0, 0.012, -0.454], [0.0, 8.314, -0.454], [0.0, 5.109, -0.454], [0.0, 3.217, -0.454], [3.145, 0.012, -0.454], [3.145, 8.314, -0.454], [3.145, 5.109, -0.454], [3.145, 3.217, -0.454], [4.718, 7.647, 0.454], [4.718, 5.681, 0.454], [4.718, 2.55, 0.454], [4.718, 0.584, 0.454], [1.573, 7.647, 0.454], [1.573, 5.681, 0.454], [1.573, 2.55, 0.454], [1.573, 0.584, 0.454], [1.573, 0.012, 2.27], [1.573, 8.314, 2.27], [1.573, 5.109, 2.27], [1.573, 3.217, 2.27], [4.718, 0.012, 2.27], [4.718, 8.314, 2.27], [4.718, 5.109, 2.27], [4.718, 3.217, 2.27], [0.0, 7.647, 3.178], [0.0, 5.681, 3.178], [0.0, 2.55, 3.178], [0.0, 0.584, 3.178], [3.145, 7.647, 3.178], [3.145, 5.681, 3.178], [3.145, 2.55, 3.178], [3.145, 0.584, 3.178], [3.145, 0.012, 4.994], [3.145, 8.314, 4.994], [3.145, 5.109, 4.994], [3.145, 3.217, 4.994], [0.0, 0.012, 4.994], [0.0, 8.314, 4.994], [0.0, 5.109, 4.994], [0.0, 3.217, 4.994], [1.576, 7.647, 5.911], [1.578, 5.685, 5.888], [1.569, 2.547, 5.906], [1.569, 0.584, 5.898], [4.722, 7.647, 5.911], [4.723, 5.685, 5.887], [4.715, 2.546, 5.905], [4.715, 0.583, 5.899], [4.748, 5.096, 7.688], [1.6, 5.097, 7.691], [1.557, 10.191, 7.707], [4.703, 10.191, 7.708], [4.695, 3.2, 7.724], [1.547, 3.201, 7.725], [1.601, 8.298, 7.74], [4.749, 8.298, 7.741], [3.185, 5.673, 8.574], [0.036, 5.675, 8.575], [3.122, 0.572, 8.6], [6.269, 0.566, 8.607], [3.183, 7.63, 8.658], [0.037, 7.635, 8.675], [3.113, 2.536, 8.645], [6.258, 2.531, 8.65], [0.1, 5.07, 10.357], [3.26, 5.068, 10.357], [3.076, 10.219, 10.4], [6.211, 10.198, 10.406], [6.188, 3.18, 10.467], [3.044, 3.18, 10.464], [3.256, 8.303, 10.501], [0.111, 8.29, 10.522], [1.698, 5.662, 11.232], [4.839, 5.644, 11.255], [4.637, 0.584, 11.342], [1.494, 0.577, 11.347], [1.426, 2.551, 11.491], [4.566, 2.544, 11.49], [1.752, 7.6, 11.542], [4.883, 7.579, 11.571], [3.884, 9.813, 13.072], [5.387, 4.776, 13.053], [2.226, 4.819, 13.057], [0.75, 9.832, 13.081], [0.749, 3.437, 13.413], [3.894, 3.436, 13.424], [5.384, 8.501, 13.445], [2.242, 8.53, 13.482], [2.287, 2.12, 14.353], [3.808, 7.179, 14.357], [5.429, 2.122, 14.365], [0.696, 7.175, 14.384], [3.863, 0.69, 14.791], [5.407, 5.781, 14.825], [2.259, 5.772, 14.874], [0.706, 0.694, 14.785], [2.27, 9.486, 15.553], [3.842, 4.414, 15.575], [0.708, 4.413, 15.587], [5.414, 9.498, 15.568], [2.28, 2.981, 16.143], [5.425, 2.985, 16.15], [3.841, 8.082, 16.151], [0.689, 8.082, 16.162], [5.41, 6.699, 16.868], [2.273, 6.691, 16.854], [3.852, 1.596, 16.85], [0.71, 1.597, 16.863], [2.27, 0.201, 17.454], [5.419, 0.201, 17.451], [0.704, 5.294, 17.465], [3.855, 5.292, 17.462], [3.839, 9.019, 18.119], [0.704, 9.012, 18.113], [2.278, 3.915, 18.129], [5.42, 3.913, 18.118], [0.7, 2.514, 18.759], [3.85, 2.517, 18.761], [5.423, 7.616, 18.764], [2.272, 7.62, 18.77], [2.281, 1.126, 19.389], [5.404, 1.124, 19.391], [0.72, 6.22, 19.395], [3.844, 6.224, 19.392], [5.431, 4.838, 20.077], [2.281, 4.834, 20.067], [3.843, 9.932, 20.064], [0.692, 9.935, 20.075], [0.71, 3.42, 20.678], [3.846, 3.44, 20.652], [5.412, 8.52, 20.675], [2.282, 8.537, 20.652]]}}, {"contact_face": "(111)", "contact_strains_percent": [2.8, -3.8], "area_angstrom2": 32.1, "formula": "C19Al16Ga18N38Ti24", "electron_barrier_eV": 2.1, "hole_barrier_eV": 2.09, "interface_energy_J_per_m2": 0.23, "rough_electron_barrier_at_the_opposite_face_eV": 1.32, "k_mesh": [6, 6, 1], "largest_force_eV_per_angstrom": 0.09, "relaxation_settled": true, "thickest_mixed_layer_angstrom": 0.0, "contact_atoms": 43, "contact_atoms_over_3.6_angstrom_from_the_semiconductors": 26, "structure_from_the_learned_potential": {"lattice_angstrom": [[3.145, 5.098, 0.0], [-3.145, 5.098, 0.0], [1.571, 0.641, 38.541]], "species": ["Ti", "Ti", "Ti", "Ti", "C", "C", "C", "C", "Ti", "Ti", "Ti", "Ti", "N", "N", "N", "N", "Ga", "Ga", "Al", "Al", "N", "N", "N", "N", "Ga", "Ga", "Al", "N", "Al", "N", "Ga", "N", "Ga", "N", "Al", "N", "Al", "N", "Ga", "N", "Ga", "N", "Al", "N", "Al", "N", "Ga", "N", "Ga", "N", "Al", "N", "Al", "N", "Ga", "N", "Ga", "N", "Al", "N", "Al", "N", "Ga", "N", "Ga", "N", "N", "N", "Al", "Al", "Ga", "Ga", "N", "N", "N", "N", "Al", "Al", "Ga", "Ga", "N", "N", "N", "N", "Ti", "Ti", "Ti", "Ti", "C", "C", "C", "Ti", "Ti", "Ti", "Ti", "C", "C", "C", "C", "Ti", "Ti", "Ti", "Ti", "C", "C", "C", "C", "Ti", "Ti", "Ti", "Ti", "C", "C", "C", "C"], "cartesian_positions_angstrom": [[-0.0, 8.214, -14.7], [-0.0, 3.116, -14.7], [-1.574, 5.672, -14.695], [1.572, 5.672, -14.695], [-0.001, 4.835, -13.409], [-0.001, 9.933, -13.409], [1.572, 7.371, -13.382], [-1.574, 7.371, -13.382], [-1.572, 4.028, -12.212], [1.572, 4.028, -12.212], [-0.002, 6.516, -12.196], [-0.002, 1.417, -12.194], [-0.001, 8.242, -11.075], [-0.001, 3.145, -11.075], [-1.572, 5.683, -10.694], [1.574, 5.683, -10.694], [-1.574, 7.524, -10.153], [1.571, 7.523, -10.154], [-1.571, 5.084, -8.77], [1.574, 5.084, -8.769], [-1.573, 3.218, -8.49], [1.573, 3.218, -8.49], [0.0, 5.673, -7.814], [0.0, 0.576, -7.814], [-0.0, 2.527, -7.632], [-0.0, 7.625, -7.632], [0.001, 5.11, -5.926], [-0.0, 3.219, -5.874], [0.001, 0.012, -5.926], [-0.0, 8.316, -5.874], [-1.573, 2.55, -4.994], [1.573, 5.681, -4.994], [1.573, 2.55, -4.994], [-1.573, 5.681, -4.994], [1.573, 5.109, -3.178], [1.573, 3.217, -3.178], [-1.573, 5.109, -3.178], [-1.573, 3.217, -3.178], [0.0, 2.55, -2.27], [0.0, 0.584, -2.27], [0.0, 7.647, -2.27], [0.0, 5.681, -2.27], [0.0, 0.012, -0.454], [0.0, 8.314, -0.454], [0.0, 5.109, -0.454], [0.0, 3.217, -0.454], [1.573, 2.55, 0.454], [-1.573, 5.681, 0.454], [-1.573, 2.55, 0.454], [1.573, 5.681, 0.454], [-1.573, 5.109, 2.27], [-1.573, 3.217, 2.27], [1.573, 5.109, 2.27], [1.573, 3.217, 2.27], [0.0, 7.647, 3.178], [0.0, 5.681, 3.178], [0.0, 2.55, 3.178], [0.0, 0.584, 3.178], [0.0, 5.109, 4.994], [0.0, 3.217, 4.994], [0.0, 0.012, 4.994], [0.0, 8.314, 4.994], [-1.573, 2.546, 5.881], [1.572, 5.682, 5.92], [1.573, 2.549, 5.884], [-1.573, 5.684, 5.916], [-1.573, 3.214, 7.694], [1.573, 3.214, 7.701], [-1.572, 5.107, 7.732], [1.574, 5.107, 7.741], [-0.004, 2.541, 8.569], [0.004, 7.639, 8.569], [-0.007, 5.678, 8.673], [0.007, 0.58, 8.673], [-0.004, 3.216, 10.38], [0.004, 8.313, 10.38], [-0.005, 5.104, 10.51], [0.008, 10.202, 10.51], [-1.573, 7.599, 11.187], [1.573, 7.633, 11.224], [1.573, 5.713, 11.393], [-1.572, 5.672, 11.515], [1.574, 3.476, 12.834], [-1.573, 3.033, 13.068], [1.575, 5.306, 13.447], [-1.573, 5.218, 13.765], [-0.123, 7.971, 13.946], [0.124, 2.874, 13.945], [-0.022, 9.68, 14.941], [0.022, 4.584, 14.94], [-1.572, 6.993, 15.063], [1.574, 3.721, 16.33], [0.077, 1.116, 16.354], [-0.076, 6.213, 16.354], [-1.571, 3.724, 16.402], [1.573, 5.425, 17.516], [-0.005, 2.859, 17.539], [0.008, 7.957, 17.54], [-1.571, 5.394, 17.533], [-1.572, 7.122, 18.835], [-0.009, 9.657, 18.84], [0.01, 4.559, 18.84], [1.573, 7.108, 18.815], [1.573, 3.727, 20.071], [0.0, 1.177, 20.073], [0.0, 6.274, 20.074], [-1.572, 3.728, 20.074], [-1.573, 5.437, 21.34], [0.003, 7.984, 21.338], [-0.004, 2.887, 21.338], [1.572, 5.439, 21.34], [-1.574, 7.146, 22.598], [-0.001, 9.691, 22.605], [-0.001, 4.594, 22.605], [1.571, 7.146, 22.598]]}, "structure_relaxed_in_r2scan": {"lattice_angstrom": [[3.145, 5.098, 0.0], [-3.145, 5.098, 0.0], [1.573, 0.814, 38.447]], "species": ["Ti", "Ti", "Ti", "Ti", "C", "C", "C", "C", "Ti", "Ti", "Ti", "Ti", "N", "N", "N", "N", "Ga", "Ga", "Al", "Al", "N", "N", "N", "N", "Ga", "Ga", "Al", "N", "Al", "N", "Ga", "N", "Ga", "N", "Al", "N", "Al", "N", "Ga", "N", "Ga", "N", "Al", "N", "Al", "N", "Ga", "N", "Ga", "N", "Al", "N", "Al", "N", "Ga", "N", "Ga", "N", "Al", "N", "Al", "N", "Ga", "N", "Ga", "N", "N", "N", "Al", "Al", "Ga", "Ga", "N", "N", "N", "N", "Al", "Al", "Ga", "Ga", "N", "N", "N", "N", "Ti", "Ti", "Ti", "Ti", "C", "C", "C", "Ti", "Ti", "Ti", "Ti", "C", "C", "C", "C", "Ti", "Ti", "Ti", "Ti", "C", "C", "C", "C", "Ti", "Ti", "Ti", "Ti", "C", "C", "C", "C"], "cartesian_positions_angstrom": [[0.0, 8.217, -14.687], [0.0, 3.118, -14.69], [-1.573, 5.674, -14.675], [1.573, 5.674, -14.675], [0.0, 4.825, -13.375], [0.0, 9.922, -13.375], [1.572, 7.362, -13.35], [-1.572, 7.362, -13.35], [-1.573, 4.012, -12.227], [1.573, 4.013, -12.227], [0.0, 6.512, -12.189], [0.0, 1.415, -12.188], [0.0, 8.222, -11.063], [0.0, 3.125, -11.062], [-1.573, 5.684, -10.674], [1.573, 5.684, -10.674], [-1.573, 7.523, -10.147], [1.573, 7.523, -10.147], [-1.573, 5.091, -8.783], [1.573, 5.091, -8.783], [-1.573, 3.228, -8.476], [1.573, 3.228, -8.476], [0.0, 5.683, -7.806], [0.0, 0.586, -7.806], [0.0, 2.535, -7.633], [0.0, 7.632, -7.633], [0.0, 5.113, -5.938], [0.0, 3.224, -5.862], [0.0, 0.016, -5.937], [0.0, 8.321, -5.862], [-1.573, 2.55, -4.994], [1.573, 5.681, -4.994], [1.573, 2.55, -4.994], [-1.573, 5.681, -4.994], [1.573, 5.109, -3.178], [1.573, 3.217, -3.178], [-1.573, 5.109, -3.178], [-1.573, 3.217, -3.178], [0.0, 2.55, -2.27], [0.0, 0.584, -2.27], [0.0, 7.647, -2.27], [0.0, 5.681, -2.27], [0.0, 0.012, -0.454], [0.0, 8.314, -0.454], [0.0, 5.109, -0.454], [0.0, 3.217, -0.454], [1.573, 2.55, 0.454], [-1.573, 5.681, 0.454], [-1.573, 2.55, 0.454], [1.573, 5.681, 0.454], [-1.573, 5.109, 2.27], [-1.573, 3.217, 2.27], [1.573, 5.109, 2.27], [1.573, 3.217, 2.27], [0.0, 7.647, 3.178], [0.0, 5.681, 3.178], [0.0, 2.55, 3.178], [0.0, 0.584, 3.178], [0.0, 5.109, 4.994], [0.0, 3.217, 4.994], [0.0, 0.012, 4.994], [0.0, 8.314, 4.994], [-1.573, 2.548, 5.89], [1.573, 5.687, 5.908], [1.573, 2.554, 5.897], [-1.573, 5.69, 5.9], [-1.573, 3.215, 7.69], [1.573, 3.221, 7.703], [-1.573, 5.11, 7.726], [1.573, 5.114, 7.744], [-0.003, 2.548, 8.587], [0.003, 7.646, 8.587], [-0.013, 5.688, 8.65], [0.013, 0.59, 8.65], [-0.015, 3.222, 10.385], [0.015, 8.32, 10.385], [-0.018, 5.108, 10.506], [0.018, 10.205, 10.506], [-1.573, 7.644, 11.23], [1.573, 7.591, 11.219], [1.573, 5.681, 11.308], [-1.573, 5.703, 11.513], [1.573, 3.552, 12.855], [-1.573, 2.596, 13.127], [1.573, 5.48, 13.445], [-1.573, 5.534, 13.833], [-0.104, 8.108, 13.971], [0.104, 3.01, 13.971], [-0.005, 9.894, 14.889], [0.005, 4.797, 14.889], [-1.573, 7.202, 15.094], [1.572, 3.911, 16.362], [0.063, 1.32, 16.391], [-0.062, 6.417, 16.391], [-1.573, 3.91, 16.396], [1.573, 5.615, 17.507], [-0.007, 3.062, 17.525], [0.007, 8.16, 17.525], [-1.573, 5.59, 17.538], [-1.573, 7.313, 18.85], [-0.006, 9.846, 18.845], [0.006, 4.748, 18.845], [1.573, 7.299, 18.815], [1.573, 3.915, 20.046], [0.001, 1.364, 20.05], [-0.001, 6.462, 20.05], [-1.573, 3.916, 20.052], [-1.573, 5.618, 21.297], [0.004, 8.166, 21.302], [-0.004, 3.068, 21.302], [1.573, 5.622, 21.3], [-1.573, 7.324, 22.56], [-0.001, 9.869, 22.565], [0.001, 4.771, 22.565], [1.573, 7.324, 22.556]]}}, {"contact_face": "(311)", "contact_strains_percent": [2.8, 0.4], "area_angstrom2": 64.1, "formula": "C35Al32Ga36N68Ti40", "electron_barrier_eV": 1.15, "hole_barrier_eV": 3.03, "interface_energy_J_per_m2": 1.39, "rough_electron_barrier_at_the_opposite_face_eV": 1.4, "k_mesh": [4, 4, 1], "largest_force_eV_per_angstrom": 0.047, "relaxation_settled": true, "thickest_mixed_layer_angstrom": 0.0, "contact_atoms": 75, "contact_atoms_over_3.6_angstrom_from_the_semiconductors": 48, "structure_from_the_learned_potential": {"lattice_angstrom": [[6.291, 0.0, 0.0], [0.0, 10.195, 0.0], [-1.533, 0.669, 36.202]], "species": ["C", "C", "C", "C", "Ti", "Ti", "Ti", "Ti", "C", "C", "C", "C", "Ti", "Ti", "Ti", "Ti", "C", "C", "C", "Ti", "Ti", "Ti", "Ti", "N", "Ga", "N", "N", "N", "Ga", "Ga", "Ga", "Al", "N", "N", "Al", "Al", "Al", "N", "N", "N", "N", "N", "N", "Ga", "Ga", "Ga", "Ga", "Al", "N", "Al", "N", "Al", "N", "Al", "N", "Ga", "N", "Ga", "N", "Ga", "N", "Ga", "N", "Al", "N", "Al", "N", "Al", "N", "Al", "N", "Ga", "N", "Ga", "N", "Ga", "N", "Ga", "N", "Al", "N", "Al", "N", "Al", "N", "Al", "N", "Ga", "N", "Ga", "N", "Ga", "N", "Ga", "N", "Al", "N", "Al", "N", "Al", "N", "Al", "N", "Ga", "N", "Ga", "N", "Ga", "N", "Ga", "N", "Al", "N", "Al", "N", "Al", "N", "Al", "N", "Ga", "N", "Ga", "N", "Ga", "N", "Ga", "N", "Al", "Al", "Al", "Al", "N", "N", "N", "N", "N", "N", "N", "N", "Ga", "Ga", "Ga", "Ga", "Al", "Al", "Al", "Al", "N", "N", "N", "N", "N", "N", "N", "N", "Ga", "Ga", "Ga", "Ga", "Ti", "Ti", "Ti", "Ti", "C", "C", "C", "C", "Ti", "Ti", "Ti", "Ti", "C", "C", "C", "C", "Ti", "Ti", "Ti", "Ti", "C", "C", "C", "C", "Ti", "Ti", "Ti", "Ti", "C", "C", "C", "C", "Ti", "Ti", "Ti", "Ti", "C", "C", "C", "C", "Ti", "Ti", "Ti", "Ti", "C", "C", "C", "C", "Ti", "Ti", "Ti", "Ti"], "cartesian_positions_angstrom": [[5.502, 2.953, -14.729], [3.886, 8.051, -14.729], [0.741, 8.049, -14.727], [2.338, 2.954, -14.692], [0.799, 4.398, -14.218], [2.277, 9.454, -14.129], [5.434, 9.444, -14.132], [3.957, 4.349, -14.114], [3.875, 0.643, -13.373], [5.523, 5.715, -13.364], [2.359, 5.705, -13.342], [0.737, 0.682, -13.341], [5.419, 2.016, -12.965], [3.879, 7.175, -12.947], [0.736, 7.152, -12.946], [2.429, 2.052, -12.875], [5.367, 8.457, -12.052], [4.06, 3.369, -12.047], [2.223, 8.465, -12.029], [0.617, 9.944, -11.574], [3.737, 9.928, -11.564], [5.665, 4.768, -11.569], [2.674, 4.863, -11.508], [1.969, 0.707, -10.483], [1.306, 2.616, -10.494], [4.344, 5.717, -10.43], [1.178, 5.654, -10.418], [5.11, 0.559, -10.411], [1.699, 7.51, -10.393], [4.916, 7.545, -10.39], [4.929, 2.471, -10.384], [1.7, 0.064, -8.678], [1.602, 8.327, -8.691], [4.751, 8.298, -8.668], [4.841, 10.206, -8.619], [4.598, 5.095, -8.605], [1.444, 5.082, -8.601], [1.538, 3.206, -8.643], [4.685, 3.208, -8.641], [3.24, 0.568, -7.729], [3.047, 5.682, -7.722], [0.103, 0.576, -7.723], [6.192, 5.684, -7.712], [3.12, 2.526, -7.732], [3.16, 7.636, -7.708], [0.028, 7.636, -7.698], [6.28, 2.534, -7.687], [3.158, 0.014, -5.892], [3.149, 8.313, -5.928], [3.131, 5.099, -5.884], [3.142, 3.208, -5.931], [0.018, 0.013, -5.888], [0.005, 8.314, -5.923], [-0.014, 5.106, -5.878], [-0.004, 3.217, -5.908], [1.573, 7.647, -4.994], [1.573, 5.681, -4.994], [1.573, 2.55, -4.994], [1.573, 0.584, -4.994], [4.718, 7.647, -4.994], [4.718, 5.681, -4.994], [4.718, 2.55, -4.994], [4.718, 0.584, -4.994], [4.718, 0.012, -3.178], [4.718, 8.314, -3.178], [4.718, 5.109, -3.178], [4.718, 3.217, -3.178], [1.573, 0.012, -3.178], [1.573, 8.314, -3.178], [1.573, 5.109, -3.178], [1.573, 3.217, -3.178], [3.145, 7.647, -2.27], [3.145, 5.681, -2.27], [3.145, 2.55, -2.27], [3.145, 0.584, -2.27], [0.0, 7.647, -2.27], [0.0, 5.681, -2.27], [0.0, 2.55, -2.27], [0.0, 0.584, -2.27], [0.0, 0.012, -0.454], [0.0, 8.314, -0.454], [0.0, 5.109, -0.454], [0.0, 3.217, -0.454], [3.145, 0.012, -0.454], [3.145, 8.314, -0.454], [3.145, 5.109, -0.454], [3.145, 3.217, -0.454], [4.718, 7.647, 0.454], [4.718, 5.681, 0.454], [4.718, 2.55, 0.454], [4.718, 0.584, 0.454], [1.573, 7.647, 0.454], [1.573, 5.681, 0.454], [1.573, 2.55, 0.454], [1.573, 0.584, 0.454], [1.573, 0.012, 2.27], [1.573, 8.314, 2.27], [1.573, 5.109, 2.27], [1.573, 3.217, 2.27], [4.718, 0.012, 2.27], [4.718, 8.314, 2.27], [4.718, 5.109, 2.27], [4.718, 3.217, 2.27], [0.0, 7.647, 3.178], [0.0, 5.681, 3.178], [0.0, 2.55, 3.178], [0.0, 0.584, 3.178], [3.145, 7.647, 3.178], [3.145, 5.681, 3.178], [3.145, 2.55, 3.178], [3.145, 0.584, 3.178], [3.145, 0.012, 4.994], [3.145, 8.314, 4.994], [3.145, 5.109, 4.994], [3.145, 3.217, 4.994], [0.0, 0.012, 4.994], [0.0, 8.314, 4.994], [0.0, 5.109, 4.994], [0.0, 3.217, 4.994], [1.568, 7.65, 5.892], [1.577, 5.686, 5.905], [1.577, 2.552, 5.892], [1.567, 0.588, 5.905], [4.714, 7.65, 5.892], [4.723, 5.686, 5.905], [4.723, 2.552, 5.892], [4.713, 0.588, 5.905], [4.687, 10.204, 7.695], [4.751, 5.107, 7.695], [1.606, 5.107, 7.695], [1.541, 10.204, 7.695], [1.614, 3.215, 7.738], [4.677, 8.312, 7.738], [1.531, 8.312, 7.738], [4.759, 3.215, 7.738], [6.256, 0.585, 8.611], [3.11, 0.585, 8.611], [0.035, 5.683, 8.611], [3.181, 5.683, 8.611], [0.046, 2.543, 8.619], [6.245, 7.641, 8.62], [3.192, 2.543, 8.619], [3.099, 7.641, 8.62], [3.028, 10.206, 10.385], [6.174, 10.206, 10.385], [3.266, 5.108, 10.385], [0.12, 5.108, 10.385], [0.16, 3.23, 10.481], [6.13, 8.328, 10.483], [3.305, 3.23, 10.481], [2.985, 8.328, 10.483], [1.455, 0.592, 11.292], [4.6, 0.592, 11.292], [1.692, 5.688, 11.294], [4.837, 5.688, 11.294], [4.529, 7.708, 11.404], [1.383, 7.708, 11.404], [1.763, 2.61, 11.404], [4.908, 2.61, 11.404], [2.356, 6.041, 13.164], [5.501, 6.041, 13.164], [0.801, 0.941, 13.165], [3.946, 0.941, 13.165], [3.988, 7.379, 13.497], [0.843, 7.379, 13.497], [5.461, 2.28, 13.499], [2.316, 2.28, 13.498], [5.53, 8.679, 14.435], [2.384, 8.678, 14.436], [3.922, 3.58, 14.437], [0.777, 3.58, 14.437], [2.352, 4.982, 14.896], [5.498, 4.982, 14.896], [0.808, 10.08, 14.898], [3.953, 10.08, 14.898], [2.353, 1.268, 15.671], [5.498, 1.268, 15.67], [3.953, 6.365, 15.669], [0.808, 6.365, 15.67], [5.522, 7.783, 16.227], [2.377, 7.782, 16.228], [0.784, 2.684, 16.23], [3.93, 2.684, 16.23], [0.8, 9.179, 16.944], [3.945, 9.179, 16.943], [2.363, 4.08, 16.94], [5.509, 4.079, 16.944], [3.946, 5.468, 17.546], [0.8, 5.468, 17.549], [5.509, 0.371, 17.55], [2.364, 0.371, 17.55], [2.376, 6.864, 18.216], [5.522, 6.867, 18.213], [3.938, 1.765, 18.223], [0.785, 1.766, 18.221], [5.515, 3.149, 18.865], [2.366, 3.149, 18.862], [0.798, 8.247, 18.862], [3.943, 8.247, 18.86], [3.941, 4.538, 19.492], [0.815, 4.538, 19.498], [5.506, 9.644, 19.505], [2.363, 9.641, 19.502], [0.782, 0.833, 20.181], [3.931, 0.832, 20.18], [2.382, 5.928, 20.172], [5.528, 5.93, 20.164], [5.516, 2.232, 20.801], [2.352, 2.217, 20.77], [0.819, 7.317, 20.774], [3.942, 7.316, 20.771]]}, "structure_relaxed_in_r2scan": {"lattice_angstrom": [[6.291, 0.0, 0.0], [0.0, 10.195, 0.0], [-1.447, 0.537, 36.178]], "species": ["C", "C", "C", "C", "Ti", "Ti", "Ti", "Ti", "C", "C", "C", "C", "Ti", "Ti", "Ti", "Ti", "C", "C", "C", "Ti", "Ti", "Ti", "Ti", "N", "Ga", "N", "N", "N", "Ga", "Ga", "Ga", "Al", "N", "N", "Al", "Al", "Al", "N", "N", "N", "N", "N", "N", "Ga", "Ga", "Ga", "Ga", "Al", "N", "Al", "N", "Al", "N", "Al", "N", "Ga", "N", "Ga", "N", "Ga", "N", "Ga", "N", "Al", "N", "Al", "N", "Al", "N", "Al", "N", "Ga", "N", "Ga", "N", "Ga", "N", "Ga", "N", "Al", "N", "Al", "N", "Al", "N", "Al", "N", "Ga", "N", "Ga", "N", "Ga", "N", "Ga", "N", "Al", "N", "Al", "N", "Al", "N", "Al", "N", "Ga", "N", "Ga", "N", "Ga", "N", "Ga", "N", "Al", "N", "Al", "N", "Al", "N", "Al", "N", "Ga", "N", "Ga", "N", "Ga", "N", "Ga", "N", "Al", "Al", "Al", "Al", "N", "N", "N", "N", "N", "N", "N", "N", "Ga", "Ga", "Ga", "Ga", "Al", "Al", "Al", "Al", "N", "N", "N", "N", "N", "N", "N", "N", "Ga", "Ga", "Ga", "Ga", "Ti", "Ti", "Ti", "Ti", "C", "C", "C", "C", "Ti", "Ti", "Ti", "Ti", "C", "C", "C", "C", "Ti", "Ti", "Ti", "Ti", "C", "C", "C", "C", "Ti", "Ti", "Ti", "Ti", "C", "C", "C", "C", "Ti", "Ti", "Ti", "Ti", "C", "C", "C", "C", "Ti", "Ti", "Ti", "Ti", "C", "C", "C", "C", "Ti", "Ti", "Ti", "Ti"], "cartesian_positions_angstrom": [[5.411, 3.031, -14.749], [3.776, 8.131, -14.749], [0.64, 8.134, -14.747], [2.257, 3.035, -14.699], [0.71, 4.468, -14.222], [2.181, 9.533, -14.153], [5.321, 9.515, -14.142], [3.878, 4.429, -14.142], [3.788, 0.732, -13.4], [5.443, 5.792, -13.377], [2.269, 5.778, -13.346], [0.66, 0.748, -13.346], [5.36, 2.095, -12.968], [3.757, 7.273, -12.944], [0.622, 7.255, -12.953], [2.35, 2.155, -12.876], [5.188, 8.598, -12.188], [4.024, 3.43, -12.053], [2.133, 8.53, -12.072], [0.537, 9.988, -11.59], [3.657, 9.966, -11.596], [5.638, 4.816, -11.575], [2.682, 4.952, -11.495], [1.911, 0.732, -10.479], [1.308, 2.682, -10.497], [4.35, 5.792, -10.444], [1.217, 5.526, -10.363], [5.052, 0.58, -10.408], [1.402, 7.516, -10.398], [5.119, 7.613, -10.446], [4.927, 2.501, -10.38], [1.678, 0.061, -8.697], [1.619, 8.325, -8.654], [4.756, 8.311, -8.659], [4.816, 10.204, -8.637], [4.619, 5.135, -8.636], [1.469, 5.069, -8.576], [1.534, 3.192, -8.602], [4.682, 3.231, -8.618], [3.225, 0.576, -7.72], [3.067, 5.686, -7.707], [0.082, 0.581, -7.715], [6.204, 5.701, -7.696], [3.121, 2.529, -7.734], [3.173, 7.644, -7.749], [0.03, 7.661, -7.707], [6.269, 2.535, -7.693], [3.155, 0.007, -5.91], [3.151, 8.306, -5.918], [3.136, 5.105, -5.901], [3.142, 3.208, -5.909], [0.014, 0.014, -5.904], [0.004, 8.317, -5.898], [-0.016, 5.112, -5.895], [-0.005, 3.218, -5.891], [1.573, 7.647, -4.994], [1.573, 5.681, -4.994], [1.573, 2.55, -4.994], [1.573, 0.584, -4.994], [4.718, 7.647, -4.994], [4.718, 5.681, -4.994], [4.718, 2.55, -4.994], [4.718, 0.584, -4.994], [4.718, 0.012, -3.178], [4.718, 8.314, -3.178], [4.718, 5.109, -3.178], [4.718, 3.217, -3.178], [1.573, 0.012, -3.178], [1.573, 8.314, -3.178], [1.573, 5.109, -3.178], [1.573, 3.217, -3.178], [3.145, 7.647, -2.27], [3.145, 5.681, -2.27], [3.145, 2.55, -2.27], [3.145, 0.584, -2.27], [0.0, 7.647, -2.27], [0.0, 5.681, -2.27], [0.0, 2.55, -2.27], [0.0, 0.584, -2.27], [0.0, 0.012, -0.454], [0.0, 8.314, -0.454], [0.0, 5.109, -0.454], [0.0, 3.217, -0.454], [3.145, 0.012, -0.454], [3.145, 8.314, -0.454], [3.145, 5.109, -0.454], [3.145, 3.217, -0.454], [4.718, 7.647, 0.454], [4.718, 5.681, 0.454], [4.718, 2.55, 0.454], [4.718, 0.584, 0.454], [1.573, 7.647, 0.454], [1.573, 5.681, 0.454], [1.573, 2.55, 0.454], [1.573, 0.584, 0.454], [1.573, 0.012, 2.27], [1.573, 8.314, 2.27], [1.573, 5.109, 2.27], [1.573, 3.217, 2.27], [4.718, 0.012, 2.27], [4.718, 8.314, 2.27], [4.718, 5.109, 2.27], [4.718, 3.217, 2.27], [0.0, 7.647, 3.178], [0.0, 5.681, 3.178], [0.0, 2.55, 3.178], [0.0, 0.584, 3.178], [3.145, 7.647, 3.178], [3.145, 5.681, 3.178], [3.145, 2.55, 3.178], [3.145, 0.584, 3.178], [3.145, 0.012, 4.994], [3.145, 8.314, 4.994], [3.145, 5.109, 4.994], [3.145, 3.217, 4.994], [0.0, 0.012, 4.994], [0.0, 8.314, 4.994], [0.0, 5.109, 4.994], [0.0, 3.217, 4.994], [1.569, 7.65, 5.906], [1.577, 5.688, 5.894], [1.576, 2.553, 5.906], [1.568, 0.59, 5.894], [4.714, 7.65, 5.906], [4.723, 5.688, 5.894], [4.722, 2.553, 5.906], [4.714, 0.59, 5.894], [4.689, 10.21, 7.702], [4.748, 5.113, 7.701], [1.602, 5.113, 7.701], [1.543, 10.21, 7.701], [1.608, 3.217, 7.731], [4.683, 8.314, 7.731], [1.537, 8.314, 7.731], [4.753, 3.217, 7.731], [6.258, 0.594, 8.593], [3.113, 0.594, 8.593], [0.033, 5.692, 8.593], [3.178, 5.691, 8.593], [0.039, 2.55, 8.644], [6.252, 7.648, 8.645], [3.184, 2.55, 8.644], [3.106, 7.648, 8.645], [3.034, 10.215, 10.395], [6.179, 10.216, 10.395], [3.257, 5.118, 10.395], [0.113, 5.118, 10.394], [0.138, 3.237, 10.471], [6.152, 8.335, 10.473], [3.284, 3.237, 10.47], [3.007, 8.335, 10.472], [1.462, 0.604, 11.264], [4.607, 0.604, 11.263], [1.685, 5.701, 11.264], [4.83, 5.701, 11.263], [4.546, 7.725, 11.439], [1.401, 7.724, 11.439], [1.744, 2.627, 11.437], [4.889, 2.626, 11.437], [2.34, 6.002, 13.153], [5.484, 6.001, 13.15], [0.812, 0.908, 13.152], [3.959, 0.904, 13.153], [3.966, 7.332, 13.517], [0.819, 7.326, 13.52], [5.478, 2.23, 13.52], [2.333, 2.231, 13.521], [5.511, 8.642, 14.435], [2.366, 8.642, 14.436], [3.932, 3.547, 14.432], [0.788, 3.546, 14.434], [2.358, 4.933, 14.904], [5.504, 4.936, 14.901], [0.796, 10.032, 14.897], [3.939, 10.034, 14.905], [2.36, 1.217, 15.656], [5.499, 1.222, 15.655], [3.942, 6.316, 15.653], [0.796, 6.316, 15.654], [5.513, 7.742, 16.22], [2.368, 7.741, 16.215], [0.784, 2.643, 16.217], [3.931, 2.644, 16.217], [0.79, 9.119, 16.938], [3.941, 9.12, 16.934], [2.362, 4.022, 16.928], [5.507, 4.022, 16.931], [3.945, 5.428, 17.53], [0.797, 5.425, 17.532], [5.501, 0.329, 17.532], [2.353, 0.332, 17.533], [2.371, 6.797, 18.195], [5.512, 6.802, 18.186], [3.925, 1.703, 18.197], [0.783, 1.704, 18.192], [5.512, 3.1, 18.84], [2.362, 3.1, 18.836], [0.79, 8.2, 18.836], [3.934, 8.198, 18.838], [3.939, 4.489, 19.458], [0.814, 4.493, 19.463], [5.491, 9.602, 19.473], [2.352, 9.59, 19.469], [0.773, 0.789, 20.149], [3.923, 0.791, 20.14], [2.376, 5.881, 20.141], [5.524, 5.879, 20.141], [5.512, 2.193, 20.74], [2.353, 2.174, 20.727], [0.802, 7.28, 20.727], [3.936, 7.272, 20.726]]}}], "notes_on_the_results": {"notes": ["in cells 1 and 3 the two interfaces together hold much more N than the semiconductor's formula gives, as the search could add and remove atoms; a real contact with less N to draw on could have another barrier", "a negative interface energy may mean that the two crystals gain by reacting, or may come from where a free chemical potential was put in its range. The barrier is that of the arrangements found, and another search could give a different one", "the search could add or remove atoms at the chemical potentials given, as if from a reservoir, and the interface energy includes what that gained; had the two crystals been their only source, with pure elements left over or the alloy's proportions shifted, the same cells would give 2.01 J/m², or less if those elements reacted in turn"]}, "run_times": ["structure search with the learned potential PET-MAD, 4 runs (115 to 226 atoms): 428 to 1,191 s each on 16 vCPUs (AMD EPYC).", "r²SCAN relaxation in our DFT code, 4 runs (115 to 226 atoms): 620 to 898 s each on 16 vCPUs (Intel Xeon).", "r²SCAN single point in our DFT code (115 atoms): 367 s on 16 vCPUs (AMD EPYC).", "r²SCAN single point in our DFT code, 3 runs (115 to 226 atoms): 170 to 434 s each on 16 vCPUs (AMD EPYC, Intel Xeon)."]}